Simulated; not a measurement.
{"formula": "VCu5Zn4", "space_group": "P4/mmm", "property": "magnetic ground state among collinear orders", "method": {"name": "r²SCAN", "program": "dft", "known_error": "On metals of V to Ni other than oxides and halides in our tests, it told rightly whether a magnet has a net moment or is an antiferromagnet in 82 of 96, made strong magnets' net moments 14% too large on average, and gave moments to 13 of 22 that have no magnetic order. Its competing phases and elements may have used any of our builds. Put on one zero, their energies agreed within 0.13 meV per atom in nine of ten, but about one magnetic run in fifty ended in another state."}, "notes": ["The moments are spins alone, and a site's is that within a sphere whose radius is about 0.4 of its atom's shortest bond.", "Plain r²SCAN's moments in the antiferromagnetic metals that we tested were about right where the measured ones are large, but 1 to 2 μB too high where those are about 2 μB or less. Plain r²SCAN also gives moments, small or large, to many metals that have no magnetic order."], "caution": "Some of these results are doubtful; see the notes after them.", "structure": {"cell": {"a": 2.762, "c": 16.461}, "sites": [["V", "1a", 0, 0, 0], ["Cu", "1d", 0.5, 0.5, 0.5], ["Cu", "2h", 0.5, 0.5, 0.1066], ["Cu", "2h", 0.5, 0.5, 0.3032], ["Zn", "2g", 0, 0, 0.2037], ["Zn", "2g", 0, 0, 0.4019]], "relaxed_in": "r²SCAN", "starting_structure": "a calculated one from the Alexandria database"}, "values": {"magnetic_order": "antiferromagnetic", "kind_of_order_is_decided_in_this_method": true, "net_moment_μB_per_formula_unit": 0.0, "site_moments_μB": {"V": [1.72, -1.72]}, "list_of_orders": [{"order": "the ground state's order (spins opposed in all of the V–V pairs at 2.80 Å, none at 3.96 Å and none at 16.02 Å)", "energy_meV_per_magnetic_atom": -135}, {"order": "spins opposed in half of the V–V pairs at 2.80 Å, all at 3.96 Å and none at 16.02 Å", "energy_meV_per_magnetic_atom": -108}, {"order": "spins opposed in half of the V–V pairs at 2.80 Å, all at 3.96 Å and all at 16.02 Å", "energy_meV_per_magnetic_atom": -107}, {"order": "spins opposed in all of the V–V pairs at 2.80 Å, none at 3.96 Å and all at 16.02 Å", "energy_meV_per_magnetic_atom": -98}, {"order": "parallel spins (1.3 μB on V)", "energy_meV_per_magnetic_atom": 0}]}, "ground_state": {"method": "r²SCAN", "program": "dft", "energy_above_hull_meV_per_atom": 32}, "notes_on_the_results": {"notes": ["By their coarse meshes of k-points, the list's energies can be several meV off.", "Spins are opposed in all of the V–V pairs at 2.76 Å and in none at 3.91 Å. The spins form alternating (110) layers, 2.0 Å apart.", "This is the lowest state found from nine collinear starts. The list's distances and energies, per V, are from rougher runs with fewer k-points, on the structure to which parallel spins first relaxed. With the two compared states relaxed and with the full k-points, this state lies 111 meV per V below parallel spins. The list leaves out further states, from −32 up."]}}